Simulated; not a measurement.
{"subject": "Diffusion of one Zr adatom at an A step (with a square microfacet) of Os(0001)", "series": ["Adatoms at an A step (with a square microfacet) of Os(0001), in which the adatom changes", "Zr adatoms at an A step (with a square microfacet) of metals' close-packed faces, in which the substrate's metal changes"], "substrate": "The cell has Os₁₀₈ and one adatom, in 8.19 × 19.40 Å at 90°, and is 24.6 Å high. It was cut from the hcp crystal (a = 2.731 Å in r²SCAN+rVV10, and r²SCAN+rVV10's c/a of 1.578), with close-packed rows along x, and its lowest 54 atoms are held. The slab is the vicinal (1 0 -1 8) face, whose straight steps have no kinks and lie only four or five rows apart. The clean slab was relaxed in each semilocal method, also from one random shake, which found nothing lower by over 0.02 eV. No other reconstruction was tried, whatever the real face does.", "method": {"r²SCAN+rVV10": "Plane-wave PAW in the DFT code, with a cutoff of 570 eV (the middle of a smooth one), 4 × 2 k-points shifted off Γ, Gaussian smearing of 0.15 eV extrapolated to zero, and a dipole correction. Spin is collinear, with a free moment. Each site and saddle is converged to 0.03 eV/Å on DFT's own forces, and each saddle's DFT curvature along its path is negative or nearly zero, unless a doubt says otherwise. Forces had an SCF tolerance of 1e-6 eV an atom, which is looser than the default. Each energy had the default, and the program's search for lower electronic states.", "PBEsol": "Converged in the same way at its own lattice constant (-0.1%), with a cutoff of 420 eV. Its points began at r²SCAN+rVV10's, and it had no search of its own for other sites or paths.", "RPBE": "Converged in the same way at its own lattice constant (+1.2%), with a cutoff of 420 eV. Its points began at r²SCAN+rVV10's, and it had no search of its own for other sites or paths.", "search": "The learned potential PET-MAD-S v1.6.0 and then PET-OMAD-S v1.0.0, corrected to this case's 31 r²SCAN+rVV10 points, proposed the structures. From 18 unlike places it found 7 sites and traced 4 paths between sites, and 2 exchanges with one surface atom, of which DFT followed the lowest if it came within about 0.6 eV of the hops. Every energy here is DFT's, but which sites a saddle joins, and the stability of each point in other directions, rest on that corrected potential.", "left_out": "The energies have no zero-point or thermal part, and no spin–orbit coupling. The cell is neutral, and the surface has no defects but those named."}, "known_errors": ["Against 5 measured barriers along steps, r²SCAN+rVV10's median error is 35% (0.27 eV), and against 10 measured Ehrlich–Schwoebel barriers it is 0.15 eV (120% of their mean size), with 0.68 eV the worst. PBEsol's are 39% and 136%, and RPBE's 30% and 98%. Always guessing the median measured value would err by 18% and 0.05 eV (44%), so both miss our marks. It was noticed afterwards that one measured descent probably counts from a trap at the step's brink. Counted so, r²SCAN+rVV10's median error falls to 0.10 eV (85%), which still misses. Real steps have kinks, at which descent can be easier. On flat faces, mostly of metals, r²SCAN+rVV10's barriers have a median error of 26% against 87 measurements, which misses our mark of 20%.", "Against 26 measured adsorption energies of metal atoms, nearly all on metals, r²SCAN+rVV10's median error is 26% (0.53 eV; always guessing the measured median gives 15%), and it binds too strongly in 21. That misses our mark of 10%.", "A harder search from other starts, begun on another potential, was made for 7 random cases of this sort (1 slower one had not ended, and may do worse). It changed none of 27 barriers by over 0.03 eV, and 1 more had a value in only one of the searches. Rearranged structures are only met by chance, and it met one over 0.1 eV below the usual search's lowest in none of those cases.", "In 4 random cases at steps, one more layer with a finer k-mesh and more vacuum changed barriers by a mean of 0.02 eV (4% of their mean size) and at most 0.05 eV, and adsorption energies by a mean of 0.01 eV (1% or less of their mean size) and at most 0.01 eV. It changed one case's Ehrlich–Schwoebel barriers by more, from +0.09 to -0.06 eV by a hop, and from -0.07 to -0.16 by exchange. Wider terraces weren't tried. "], "meanings": "An adsorption energy is from the clean slab and the free atom, and is negative where the atom binds. The terrace's hop runs along the step, between the first and second rows behind the edge's own. A barrier for descending counts from the lowest site at the brink, or from the terrace's if the brink has none. An Ehrlich–Schwoebel barrier is the descent's saddle less that of the terrace's hop. In an exchange the adatom takes the place of an atom of the edge, and pushes it out to the step's foot. Exchange on the terrace and along the foot isn't covered, though on some (100) faces it is the terrace's easier move.", "doubts": ["Some of these results are doubtful; see the notes after them."], "energies_eV": {"barrier for hopping on the terrace": {"r²SCAN+rVV10": 0.389, "PBEsol": 0.385, "RPBE": 0.367}, "barrier for hopping along the step's foot": {"r²SCAN+rVV10": 0.713, "PBEsol": 0.731, "RPBE": 0.692}, "barrier for descending by a hop": {"r²SCAN+rVV10": 0.719, "PBEsol": 0.742, "RPBE": 0.647}, "barrier for descending by exchange": {"r²SCAN+rVV10": 1.015, "PBEsol": 1.033, "RPBE": 0.924}, "adsorption energy at the step's foot": {"r²SCAN+rVV10": -8.498, "PBEsol": -9.113, "RPBE": -7.782}}, "agreement_between_methods": ["The barrier for hopping along the step's foot spans 0.039 eV among these 3 methods, or 5% of their mean size.", "The adsorption energy at the step's foot spans 1.331 eV among these 3 methods, or 16% of their mean size.", "Of descent by a hop and descent by exchange, descent by a hop is lower in r²SCAN+rVV10, PBEsol and RPBE.", "They agree on the sign of each energy that more than one of them gives."], "rates_per_second": {"about": "At 25, 100, 250 and 400 °C, for crossing one copy of that saddle from the site that its barrier counts from, by transition-state theory with no tunnelling or recrossing. Every method takes r²SCAN+rVV10's prefactors, which treat the adatom alone, on a held slab, as a quantum harmonic oscillator. The prefactors haven't been checked against measurements, and an error of 0.1 eV in a barrier changes a rate 49-fold at 25 °C and 5.6-fold at 400 °C.", "hopping on the terrace": {"prefactor": "2.6e12, 2.6e12, 2.6e12, 2.6e12 (from vibrations of 2.9, 3.1 and 7.4 THz at the site, and 3.6 and 7.3 THz across the saddle)", "r²SCAN+rVV10": "6.9e5, 1.4e7, 4.6e8, 3.2e9", "PBEsol": "8.0e5, 1.6e7, 5.0e8, 3.4e9", "RPBE": "1.6e6, 2.9e7, 7.5e8, 4.6e9", "fastest_over_slowest": "2.4, 2, 1.6, 1.5"}, "hopping along the step's foot": {"prefactor": "3.2e12, 3.2e12, 3.2e12, 3.2e12 (from vibrations of 2.6, 3.4 and 6.2 THz at the site, and 2.5 and 6.6 THz across the saddle)", "r²SCAN+rVV10": "2.9e0, 7.5e2, 4.3e5, 1.5e7", "PBEsol": "1.4e0, 4.3e2, 2.9e5, 1.1e7", "RPBE": "6.5e0, 1.5e3, 6.9e5, 2.1e7", "fastest_over_slowest": "4.6, 3.4, 2.4, 2"}, "descending by a hop": {"prefactor": "2.8e12, 2.8e12, 2.8e12, 2.8e12 (from vibrations of 2.6, 3.1 and 7.1 THz at the site, and 2.9 and 6.9 THz across the saddle)", "r²SCAN+rVV10": "2.0e0, 5.5e2, 3.3e5, 1.2e7", "PBEsol": "8.2e-1, 2.7e2, 2.0e5, 7.9e6", "RPBE": "3.3e1, 5.2e3, 1.7e6, 4.0e7", "fastest_over_slowest": "40, 19, 8.2, 5.1"}, "descending by exchange": {"prefactor": "2.6e12, 2.6e12, 2.6e12, 2.6e12 (assumed to be that for hopping on the terrace, so these rates may be tenfold off or more)", "r²SCAN+rVV10": "1.8e-5, 5.1e-2, 4.3e2, 6.5e4", "PBEsol": "9.0e-6, 2.9e-2, 2.9e2, 4.8e4", "RPBE": "6.2e-4, 8.6e-1, 3.2e3, 3.1e5", "fastest_over_slowest": "70, 30, 11, 6.5"}}, "sites_and_saddles_in_r²SCAN+rVV10": {"terrace site": {"nearest_neighbours_A": "1 Os at 2.56, 2 Os at 2.58", "distance_beyond_the_edge's_row_A": -3.03, "height_over_the_edge's_row_A": 2.04, "most_displaced_atom_of_the_slab": "Os, by 0.09 Å", "adatom's_Bader_charge_e": 1.31, "adatom's_Hirshfeld_moment_muB": 0.01, "cell's_moment_muB": 1.25, "change_in_the_work_function_eV": -0.79, "atoms_around_the_adatom_A": "Zr 0.00 0.00 0.00; Os 0.00 -1.17 -2.28; Os -1.42 1.27 -1.73; Os 1.43 1.27 -1.73; Os 0.00 3.44 -1.32; Os -2.74 -1.09 -2.30; Os 2.75 -1.09 -2.30; Os 0.00 0.92 -4.01"}, "saddle on the terrace": {"energy_over_the_terrace_site_eV": 0.389, "nearest_neighbours_A": "2 Os at 2.49, 1 Os at 2.90", "distance_beyond_the_edge's_row_A": -3.52, "height_over_the_edge's_row_A": 2.06, "most_displaced_atom_of_the_slab": "Os, by 0.09 Å", "adatom's_Bader_charge_e": 1.31, "adatom's_Hirshfeld_moment_muB": 0.0, "cell's_moment_muB": 1.17, "change_in_the_work_function_eV": -0.78, "adatom's_rough_share_of_the_motion_along_the_path": 0.97, "atoms_around_the_adatom_A": "Zr 0.00 0.00 0.00; Os -0.51 1.78 -1.66; Os 0.94 -0.69 -2.21; Os -1.82 -0.63 -2.16; Os 2.27 1.73 -1.66; Os -0.46 -2.89 -2.74; Os -3.22 1.73 -1.70"}, "site at the brink": {"energy_over_the_terrace_site_eV": 0.399, "nearest_neighbours_A": "1 Os at 2.53, 2 Os at 2.59", "distance_beyond_the_edge's_row_A": -0.7, "height_over_the_edge's_row_A": 2.03, "most_displaced_atom_of_the_slab": "Os, by 0.13 Å", "adatom's_Bader_charge_e": 1.24, "adatom's_Hirshfeld_moment_muB": 0.15, "cell's_moment_muB": 1.54, "change_in_the_work_function_eV": -0.77, "atoms_around_the_adatom_A": "Zr 0.00 0.00 0.00; Os 0.00 -1.11 -2.28; Os -1.44 1.22 -1.77; Os 1.44 1.22 -1.77; Os -2.73 -1.02 -2.29; Os 2.73 -1.02 -2.29; Os 0.00 0.96 -3.95"}, "saddle of the descent by a hop": {"energy_over_the_terrace_site_eV": 1.118, "nearest_neighbours_A": "2 Os at 2.45", "distance_beyond_the_edge's_row_A": 0.8, "height_over_the_edge's_row_A": 1.89, "most_displaced_atom_of_the_slab": "Os, by 0.05 Å", "adatom's_Bader_charge_e": 1.16, "adatom's_Hirshfeld_moment_muB": 0.0, "cell's_moment_muB": 0.38, "change_in_the_work_function_eV": -0.89, "adatom's_rough_share_of_the_motion_along_the_path": 0.98, "atoms_around_the_adatom_A": "Zr 0.00 0.00 0.00; Os 1.39 -0.37 -1.98; Os -1.39 -0.37 -1.98; Os 0.00 -2.53 -2.47; Os 0.00 -0.54 -4.18; Os 1.36 1.81 -3.62; Os -1.36 1.81 -3.62"}, "saddle of the descent by exchange": {"energy_over_the_terrace_site_eV": 1.414, "nearest_neighbours_A": "1 Os at 2.43, 1 Os at 2.57, 1 Os at 2.77", "distance_beyond_the_edge's_row_A": -0.66, "height_over_the_edge's_row_A": 1.56, "most_displaced_atom_of_the_slab": "Os, by 1.23 Å, with its neighbours 1 Zr at 2.43, 1 Os at 2.43, 1 Os at 2.46 Å", "adatom's_Bader_charge_e": 1.32, "adatom's_Hirshfeld_moment_muB": 0.01, "cell's_moment_muB": 1.03, "change_in_the_work_function_eV": -0.59, "adatom's_rough_share_of_the_motion_along_the_path": 0.26, "atoms_around_the_adatom_A": "Zr 0.00 0.00 0.00; Os 0.82 2.02 -1.07; Os -1.19 -1.32 -1.86; Os 1.63 -1.29 -1.84; Os -2.51 1.00 -1.33; Os 3.01 0.94 -1.32; Os -1.12 0.82 -3.49; Os 1.56 0.83 -3.44"}, "site at the step's foot": {"nearest_neighbours_A": "2 Os at 2.67, 1 Os at 2.78, 2 Os at 2.80", "distance_beyond_the_edge's_row_A": 2.45, "height_over_the_edge's_row_A": 0.13, "most_displaced_atom_of_the_slab": "Os, by 0.08 Å", "adatom's_Bader_charge_e": 1.47, "adatom's_Hirshfeld_moment_muB": 0.0, "cell's_moment_muB": 0.54, "change_in_the_work_function_eV": -0.41, "atoms_around_the_adatom_A": "Zr 0.00 0.00 0.00; Os 1.40 -0.22 -2.26; Os -1.40 -0.22 -2.26; Os 0.00 2.13 -1.79; Os 1.36 -2.36 -0.65; Os -1.36 -2.36 -0.65; Os 0.00 -2.53 -2.81; Os 2.74 2.07 -1.83; Os -2.74 2.07 -1.83"}, "saddle along the step's foot": {"energy_over_the_terrace_site_eV": -0.712, "nearest_neighbours_A": "1 Os at 2.49, 1 Os at 2.79, 2 Os at 2.83", "distance_beyond_the_edge's_row_A": 2.84, "height_over_the_edge's_row_A": 0.09, "most_displaced_atom_of_the_slab": "Os, by 0.10 Å", "adatom's_Bader_charge_e": 1.46, "adatom's_Hirshfeld_moment_muB": 0.0, "cell's_moment_muB": 0.44, "change_in_the_work_function_eV": -0.44, "adatom's_rough_share_of_the_motion_along_the_path": 0.96, "atoms_around_the_adatom_A": "Zr 0.00 0.00 0.00; Os 0.00 -0.63 -2.41; Os 0.00 -2.70 -0.71; Os 1.38 1.68 -1.82; Os -1.38 1.68 -1.82; Os 2.73 -0.58 -2.31; Os -2.73 -0.58 -2.31; Os 2.73 -2.73 -0.70; Os -2.73 -2.73 -0.70"}}, "clean_surface": {"work_function_eV": {"r²SCAN+rVV10": 5.12, "PBEsol": 5.11, "RPBE": 4.85}}, "free_atom": {"moment_muB": {"r²SCAN+rVV10": 4.0, "PBEsol": 4.0, "RPBE": 2.0}, "note": "Each is that method's lowest state, while the real atom has 2 unpaired electrons (by ASE's table)."}, "notes_on_the_results": {"doubts": ["For the site at the brink, the program warned in r²SCAN+rVV10 that it couldn't confirm the electronic state as the lowest."]}, "run_times": ["r²SCAN+rVV10 relaxation of a bulk metal in the DFT code (2 atoms): 18 s on 8 vCPUs (AMD EPYC).", "r²SCAN+rVV10 relaxation of a clean slab (108 atoms): 120 s on one H100.", "search for sites and paths on the learned potential PET-MAD-S v1.6.0 (109 atoms): 487 s on 8 vCPUs (AMD EPYC).", "r²SCAN+rVV10 single points that steer the search in the DFT code, 5 runs (109 atoms): 34 to 86 s each on one H100.", "search for sites and paths on the learned potential PET-OMAD-S v1.0.0, corrected to the DFT points so far, 2 runs (109 atoms): 223 to 263 s each on 8 vCPUs (Intel Xeon).", "r²SCAN+rVV10 points that settle a minimum, and its search for lower states, in the DFT code, 3 runs (109 atoms): 88 to 203 s each on one H100.", "r²SCAN+rVV10 points that settle a saddle, and its search for lower states, in the DFT code, 4 runs (109 atoms): 137 to 242 s each on one H100.", "r²SCAN+rVV10 single point of a clean slab, with the search for lower states, in the DFT code (108 atoms): 113 s on one H100.", "r²SCAN+rVV10 states of a free atom in the DFT code (1 atoms): 752 s on 8 vCPUs (AMD EPYC).", "r²SCAN+rVV10 single points for the adatom's vibrations in the DFT code, 6 runs (109 atoms): 75 to 110 s each on one H100.", "PBEsol relaxation of a bulk metal in the DFT code (2 atoms): 9 s on 8 vCPUs (AMD EPYC).", "PBEsol relaxation of a clean slab, 2 runs (108 atoms): 11 to 28 s each on one H100.", "PBEsol single point of a clean slab, with the search for lower states, in the DFT code (108 atoms): 26 s on one H100.", "PBEsol states of a free atom in the DFT code (1 atoms): 100 s on 8 vCPUs (AMD EPYC).", "PBEsol points that settle a minimum, and its search for lower states, in the DFT code, 3 runs (109 atoms): 36 to 43 s each on one H100.", "PBEsol points that settle a saddle, and its search for lower states, in the DFT code, 4 runs (109 atoms): 47 to 56 s each on one H100.", "RPBE relaxation of a bulk metal in the DFT code (2 atoms): 9 s on 8 vCPUs (AMD EPYC).", "RPBE relaxation of a clean slab, 2 runs (108 atoms): 13 to 44 s each on one H100.", "RPBE single point of a clean slab, with the search for lower states, in the DFT code (108 atoms): 28 s on one H100.", "RPBE states of a free atom in the DFT code (1 atoms): 22 s on 8 vCPUs (AMD EPYC).", "RPBE points that settle a minimum, and its search for lower states, in the DFT code, 3 runs (109 atoms): 38 to 39 s each on one H100.", "RPBE points that settle a saddle, and its search for lower states, in the DFT code, 4 runs (109 atoms): 48 to 60 s each on one H100."]}